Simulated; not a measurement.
{"formula": "RhIrAsO6", "space_group": "P-31c", "property": "plasma frequency and Fermi velocity", "method": {"name": "r²SCAN", "program": "The DFT code and BoltzTraP2 26.3.1", "known_error": "In our tests on 28 metals, its plasma frequencies missed the measured ones by 13% in the median and were mostly too high, most of all in the magnets Fe and FeSn, at 1.7 and 2.6 times the measured."}, "notes": ["BoltzTraP2 interpolated the bands from 390 irreducible k-points. The sums over the Fermi surface are at 300 K, without spin–orbit coupling. The plasma frequency is Drude's, unscreened. All electrons are taken to have one mean free path λ, which isn't calculated. Correlations that make electrons heavier are left out.", "These are the figures of the magnetic order that is given, and can change much with that order.", "The remaining notes are on the crystal's structure and ground state.", "Without a U, r²SCAN can turn an insulating oxide or halide with moments into a metal.", "The magnetic orders were compared without spin–orbit coupling, which is strong on Ir, and can change which is lowest.", "r²SCAN can give a metal moments that are too large, or that the real one lacks, and can choose the wrong order."], "structure": {"cell": {"a": 4.987, "c": 8.445}, "sites": [["Rh", "2b", 0, 0, 0], ["Ir", "2c", "1/3", "2/3", 0.25], ["As", "2d", "2/3", "1/3", 0.25], ["O", "12i", 0.0189, 0.3599, 0.6294]], "relaxed_in": "r²SCAN", "starting_structure": "a calculated one from the Alexandria database"}, "values": {"plasma_frequency_eV": 1.55, "rms_fermi_velocity_1e5_m_per_s": 1.63, "resistivity_times_mean_free_path_1e-16_ohm_m2": 35.6, "lowest_plasma_frequency_eV": 1.2, "highest_plasma_frequency_eV": 1.7, "resistivity_times_mean_free_path_along_best_axis_1e-16_ohm_m2": 29.9, "resistivity_times_mean_free_path_along_worst_axis_1e-16_ohm_m2": 57.3, "spin_polarisation_of_current_percent": -84}, "ground_state": {"method": "r²SCAN", "program": "dft", "energy_above_hull_meV_per_atom": 81, "magnetic_order": "ferromagnetic"}, "notes_on_the_results": {"notes": ["The plasma frequency is 1.70 eV in the ab plane and 1.20 along c, with a root mean square of 1.55.", "The resistivity times λ is 29.9 × 10⁻¹⁶ Ω m² in the ab plane and 57.3 along c, with a harmonic mean of 35.6.", "The mean plasma frequency is 0.44 eV for the majority spin and 1.49 eV for the minority spin, which add in squares. In these sums the two spins have 0.04 and 0.31 states per eV and atom, with root-mean-square velocities of 1.34 and 1.66 × 10⁵ m/s. With one relaxation time, the current's spin polarisation is 84%, in favour of the minority spin.", "The remaining notes are on the crystal's structure and ground state.", "Spin–orbit coupling takes the ground state's density of states at the Fermi level from 0.35 to 0.47 per eV per atom.", "Spin–orbit coupling takes the ground state's largest spin moment from 0.35 to 0.17 μB."]}, "run_times": {"this_property": ["r²SCAN single point with band energies, 5 runs (18 atoms, 600 k-points, spin-polarised): from 14 s (bands at 72 k-points) to 94 s (bands at 320 k-points) on 16 vCPUs, summing to 4.3 min.", "BoltzTraP2, band interpolation and Boltzmann transport, 3 runs (18 atoms): from 5 s (10 bands, 72 irreducible k-points) to 7 s (10 bands, 390 irreducible k-points) on 4 vCPUs (AMD EPYC), summing to 18 s.", "Together these used 70 vCPU-minutes."]}}